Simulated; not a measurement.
{"formula": "Fr3PuF7", "space_group": "Cm", "property": "magnetic ground state among collinear orders", "method": {"name": "r²SCAN", "program": "dft", "known_error": "On compounds of Ce, Yb and the actinides in our tests, it told rightly whether a magnet has a net moment or is an antiferromagnet in 29 of 41, and gave moments to 30 of 43 that have no magnetic order."}, "notes": ["The moments are spins alone, and a site's is that within a sphere whose radius is about 0.4 of its atom's shortest bond.", "The values with spin–orbit coupling rest on a further run, with no atom moved and the spins started along c. All the others leave it out. A small change in an actinide's spin doesn't show that the coupling matters little.", "Nearly all the compounds of Fr from which the hull is built are copies of like elements' compounds, so a missing competing phase is likelier than usual.", "A partly filled 5f shell has several states in r²SCAN, and a calculation can end in one that is up to 0.1 eV per atom above the lowest, with another gap and another ranking of the magnetic orders.", "The moments on plutonium are the spins alone, without the orbital moment, which opposes the spin and is usually as large or larger. The real moments on plutonium, and their order, may be quite different, or they may vanish.", "r²SCAN puts the filled 5f levels of plutonium too high and the empty ones too low, so the real gap may be much wider than r²SCAN's, as it was by 1.5 to 2 eV in our tests of three dioxides.", "With spin–orbit coupling a gap in r²SCAN is usually too narrow, so it needn't be nearer the real one than the gap without."], "caution": "Some of these results are doubtful; see the notes after them.", "values": {"magnetic_order": "ferromagnetic", "kind_of_order_is_decided_in_this_method": false, "net_moment_μB_per_formula_unit": 4.0, "magnetisation_T": 0.17, "site_moments_μB": {"Pu": 3.52}, "with_spin_orbit": {"sizes_of_spin_moments_μB": {"Pu": 3.37}, "net_spin_moment_μB_per_formula_unit": 3.85}, "without_it_on_the_same_k_points": {"sizes_of_spin_moments_μB": {"Pu": 3.52}, "net_spin_moment_μB_per_formula_unit": 4.0}}, "structure": {"cell": {"a": 10.289, "b": 9.254, "c": 7.644, "beta": 131.64}, "sites": [["Fr", "2a", 0, 0, 0], ["Fr", "4b", 0.016, 0.2674, 0.5593], ["Pu", "2a", 0.5508, 0, 0.1013], ["F", "2a", 0.3643, 0, 0.1581], ["F", "2a", 0.6996, 0, 0.9851], ["F", "2a", 0.8305, 0, 0.4536], ["F", "4b", 0.1175, 0.283, 0.268], ["F", "4b", 0.386, 0.1564, 0.815]], "relaxed_in": "r²SCAN", "starting_structure": "a guess, made by putting other elements into another crystal's structure, with its cell estimated from like compounds, by learned potentials and a fit to DFT's volumes"}, "ground_state": {"method": "r²SCAN", "program": "dft", "energy_above_hull_meV_per_atom": 0}, "notes_on_the_results": {"notes": ["The lowest orders that were compared lie within 1 meV per magnetic atom of each other, so in this method the crystal would order only below about 10 K, if at all, unless other pairs of spins couple more strongly.", "The magnetic order is undecided, since the lowest states are too close to rank with confidence. One of them has opposed spins and no net moment, and the values are for another.", "This is the lowest state found from five collinear starts. With the full k-points, and relaxed only where that promised a gain, the best other state, in which the share of Pu–Pu pairs that are opposed is all at 6.92 Å and all at 7.35 Å, lies within 0.1 meV per Pu of it.", "A run with spin–orbit coupling can settle in several states, so it was started both afresh and from the saved density of a run without the coupling. The start from the density gives the values with the coupling, since it ended 24 meV per Pu atom below the fresh start, which had a gap of 1.69 eV. These starts can't rule out a still lower state. Each run that read the density was on the DFT code, and its time includes a repeat of the run that saved it."]}}